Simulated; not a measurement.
{"title": "First ligand exchange, on zinc-blende ZnS(110), with one H₂S for each top Zn, a third of them split into SH and H: InMe₃ binds at S–H and loses Me as CH₄", "sort": "first ligand exchange", "process": "Steps of this sort occur in a precursor's half-cycle of atomic layer deposition. These molecules and this surface are one of many combinations that were calculated for comparison, and need not be a working process.", "equation": "S–H* + InMe₃ → S–InMe₂* + CH₄", "notation": "A star marks what is bound to the surface. Me is methyl.", "surface": "zinc-blende ZnS(110), with one H₂S for each top Zn, a third of them split into SH and H", "molecules": ["InMe₃, trimethylindium (TMIn)", "CH₄, methane"], "series": [{"series": "on several surfaces: InMe₃ binds at X–H and loses Me as CH₄", "what_changes": "the surface", "here": "zinc-blende ZnS(110), with one H₂S for each top Zn, a third of them split into SH and H"}, {"series": "on zinc-blende ZnS(110), with one H₂S for each top Zn, a third of them split into SH and H: MMe₃ binds at S–H and loses Me as CH₄", "what_changes": "the central atom M", "here": "In"}], "method": {"slab": "The slab was cut from the bulk crystal, with 5 atomic layers and a bare, relaxed back. The lowest 2 are held. The top's arrangement is the lowest in DFT of several that annealing with the learned potential PET-MAD-S proposed. The cell has r²SCAN+rVV10's own lattice constants. Its whole H₂S molecules would probably leave at the temperatures of deposition. For this record DFT relaxed all but the 24 held atoms of the slab's 78 (Zn₃₀H₁₂S₃₆), in a periodic cell of 11.39 by 10.74 Å at 90° (1.22 nm²) that is 27.5 Å high.", "dft": "Plane-wave PAW DFT in our DFT code, with a cutoff of 510 eV (around which the plane waves fade out), a 2×2 mesh of k-points shifted from Γ by 0.5 and 0.5 of a step, Gaussian smearing of 0.01 eV and a dipole correction. Each gas is one molecule in a box, at the same cutoff. Structures were converged on r²SCAN+rVV10's own forces, to 0.03 eV/Å unless a doubt says otherwise, by our optimiser, in which a learned potential only chooses the next point. Each energy is then a single point with a search for lower electronic states, magnetic ones included. The values in HSE06-D3(BJ), rev-vdW-DF2, RPBE and ωB97M-V are such single points on r²SCAN+rVV10's structures, and not those methods' own minima or saddles. RPBE has no dispersion term, so can put a state that dispersion binds, as it does a large adsorbed molecule, far too high.", "search": "Paths were searched with the potential PET-MAD (PET-MAD-S 1.6, learned from r²SCAN without spin), with D3(BJ) added. From 18 choices of reacting atoms it relaxed 224 poses with the bonds half made, tried to climb from 32 of them to saddles, and drove the bonds from 20 other starts, and found 13 paths, repeats included. The choices were of these sorts: at an SH₂ bonded to one Zn, with that group's own hydrogen; at an SH bonded to one Zn, with that group's own hydrogen; at an SH bonded to three Zn, with that group's own hydrogen; at an S atom bonded to three Zn, with the proton of a neighbour, an SH₂ bonded to one Zn; at an SH₂ bonded to one Zn, with that group's own hydrogen, from a start that also touches an S atom bonded to three Zn; at an SH bonded to one Zn, with that group's own hydrogen, from a start that also touches an SH₂ bonded to one Zn; at an SH₂ bonded to one Zn, with that group's own hydrogen, from a start that also touches an SH bonded to one Zn; at an SH bonded to one Zn, with that group's own hydrogen, from a start that also touches an S atom bonded to three Zn. A second learned potential made 176 further searches for saddles and relaxed 200 poses of the adsorbed gas. The path that is given began as the second potential's proposal. 6 of the lowest paths were then tried in DFT. The record gives one that runs downhill from the gas if there is one, and otherwise the lowest, preferring those without side reactions. Each saddle has a negative curvature in DFT, and was followed down on both sides. A lower path, or another reaction altogether, may exist. Any barrier between the gas and the path's start wasn't searched for in DFT.", "zero_point_terms": "They are harmonic, from the vibrations of 15 atoms at and around the reacting bonds, with all the others held. Each is for r²SCAN+rVV10's own states, and needn't suit a method whose value is between others. None is given for a value whose free molecule isn't wholly among those atoms.", "warnings": "The optimiser's points go through the program's interface for dynamics, which can warn of a trajectory's energy whenever the search jumps to an unrelated structure. A real change of electronic state at a given structure shows against its single point, and is then listed as a doubt."}, "known_errors": ["This sort of step missed our check against measurements. Against 4 measured apparent activation energies, of silanes with silica's OH and of water with Al–CH₃, with zero-point terms added, r²SCAN+rVV10 was off by 0.27 eV on average (31% of their mean size), and too low in 2. On the same structures the error was 0.26 eV (30%) in HSE06-D3(BJ), 0.28 eV (33%) in rev-vdW-DF2, 0.48 eV (56%) in RPBE. Of 5 differences over 0.3 eV between those cases, r²SCAN+rVV10 had the right sign in 3, and was off by 0.45 eV (55%) on average. One reference was measured in supercritical CO₂, and one is our slope through two measured rates. No barrier of a metal precursor, or on a nitride, was checked. As a rough test of energies, one molecule's ligand exchanges in r²SCAN+rVV10 released this share of a whole cycle's measured heat, which includes the film's condensation: 72% for Al₂O₃.", "In 97 random steps of this kind, searched with one potential, a second search with twice the tries found a path more than 0.1 eV lower, or one with no barrier, in 16, where barriers averaged 0.9 eV. Three slower ones hadn't ended, and neither search can find a mechanism that wasn't among its routes.", "On our structures, mostly of non-metals, VASP's single points repeated 133 of r²SCAN+rVV10's barriers to 0.008 eV on average (1% of their mean size), and 159 reaction energies to 0.012 eV (1%). A finer k-mesh moved such values by under 0.01 eV on average (under 1%), and by 0.17 eV at most.", "Energies are electronic ones, extrapolated to no smearing, with no zero-point, thermal or entropy terms and no spin–orbit coupling. They hold for this slab and coverage, and the slab's size wasn't varied for this case."], "reacting_bonds": {"site_and_mechanism": "at an SH₂ bonded to one Zn, with that group's own hydrogen, from a start that also touches an S atom bonded to three Zn (as the search began, since a pair that it drew together doesn't meet on the path)", "bonds_to_form": ["H74–C80", "In79–S67"], "bonds_to_break": ["S67–H74", "In79–C80"], "pairs_that_the_search_drew_together": ["In79–S56"]}, "outcome": "One saddle was found on the path.", "values": [{"quantity": "barrier", "definition": "The energy of the saddle less that of the path's start.", "eV": {"r²SCAN+rVV10": 0.25, "HSE06-D3(BJ)": 0.29, "rev-vdW-DF2": 0.24, "RPBE": 0.21, "ωB97M-V": 0.46}, "agreement": "The slab's 4 methods with dispersion span 0.22 eV, or 88% of r²SCAN+rVV10's value.", "zero_point_term_to_add_eV": {"r²SCAN+rVV10": -0.07}}, {"quantity": "saddle's energy from the gas"}, {"quantity": "reverse barrier", "definition": "The energy of the saddle less that of the path's end.", "eV": {"r²SCAN+rVV10": 2.21, "HSE06-D3(BJ)": 2.28, "rev-vdW-DF2": 2.14, "RPBE": 2.16, "ωB97M-V": 2.37}, "agreement": "The slab's 4 methods with dispersion span 0.23 eV, or 10% of r²SCAN+rVV10's value.", "zero_point_term_to_add_eV": {"r²SCAN+rVV10": -0.14}}, {"quantity": "largest rise", "definition": "Each method's own largest rise from one state to a later one, between the reactants and the products, among the states that it calculated. In r²SCAN+rVV10 it's from the path's start to the saddle.", "eV": {"r²SCAN+rVV10": 0.25, "HSE06-D3(BJ)": 0.29, "rev-vdW-DF2": 0.24, "RPBE": 0.4, "ωB97M-V": 0.46}, "agreement": "The slab's 4 methods with dispersion span 0.22 eV, or 88% of r²SCAN+rVV10's value.", "zero_point_term_to_add_eV": {"r²SCAN+rVV10": -0.07}}, {"quantity": "adsorption energy"}, {"quantity": "reaction energy", "definition": "The energy of the products apart less that of the reactants apart. It's negative where the step releases energy. The surface after was relaxed from this path's end, and may not be in its lowest form.", "eV": {"r²SCAN+rVV10": -2.67, "HSE06-D3(BJ)": -2.74, "rev-vdW-DF2": -2.45, "RPBE": -1.88, "ωB97M-V": -2.66}, "agreement": "The slab's 4 methods with dispersion agree on the sign, and span 0.29 eV, or 11% of r²SCAN+rVV10's value. RPBE, without dispersion, has the same sign as r²SCAN+rVV10."}, {"quantity": "reaction energy before anything leaves", "definition": "The energy of the path's end less that of the reactants apart.", "eV": {"r²SCAN+rVV10": -2.86, "HSE06-D3(BJ)": -2.96, "rev-vdW-DF2": -2.63, "RPBE": -1.76, "ωB97M-V": -2.87}, "agreement": "The slab's 4 methods with dispersion agree on the sign, and span 0.33 eV, or 12% of r²SCAN+rVV10's value. RPBE, without dispersion, has the same sign as r²SCAN+rVV10."}, {"quantity": "desorption energy of what leaves", "definition": "The energy of the products apart less that of the path's end. It includes the surface's relaxation afterwards, and no barrier to it was searched for.", "eV": {"r²SCAN+rVV10": 0.19, "HSE06-D3(BJ)": 0.22, "rev-vdW-DF2": 0.18, "RPBE": -0.12, "ωB97M-V": 0.21}, "agreement": "The slab's 4 methods with dispersion agree on the sign, and span 0.04 eV, or 21% of r²SCAN+rVV10's value. RPBE, without dispersion, has the opposite sign to r²SCAN+rVV10.", "zero_point_term_to_add_eV": {"r²SCAN+rVV10": -0.04}}], "rate_constants": {"about": "log₁₀ of rates in s⁻¹ over one saddle at one site, by harmonic transition-state theory. Each takes its method's energies, and r²SCAN+rVV10's quantum vibrations of the atoms that the zero-point terms cover, with those under 50 cm⁻¹ raised to that. The spread is that of the methods with dispersion. It isn't the whole error, since tunnelling, other paths, anharmonic motion and the other atoms' entropy are left out. None is given where a barrier is too low for the theory, or from a molecule that the method binds by under 3kT. They haven't been checked against measurements, and aren't rates of growth or etching.", "tables": [{"of": "From the path's start over the saddle. The molecule can desorb instead, so this doesn't rank gases by how readily they react.", "rates": [{"celsius": 100, "log10_per_second": {"r²SCAN+rVV10": 10.3, "HSE06-D3(BJ)": 9.7, "rev-vdW-DF2": 10.3, "RPBE": null, "ωB97M-V": 7.4}, "spread_in_decades": 2.9}, {"celsius": 200, "log10_per_second": {"r²SCAN+rVV10": 10.8, "HSE06-D3(BJ)": 10.3, "rev-vdW-DF2": 10.8, "RPBE": null, "ωB97M-V": 8.5}, "spread_in_decades": 2.3}, {"celsius": 300, "log10_per_second": {"r²SCAN+rVV10": 11.2, "HSE06-D3(BJ)": 10.8, "rev-vdW-DF2": 11.2, "RPBE": null, "ωB97M-V": 9.3}, "spread_in_decades": 1.9}, {"celsius": 400, "log10_per_second": {"r²SCAN+rVV10": 11.4, "HSE06-D3(BJ)": 11.1, "rev-vdW-DF2": 11.4, "RPBE": null, "ωB97M-V": 9.8}, "spread_in_decades": 1.6}]}, {"of": "Backwards from the path's end over the saddle. The molecule can desorb instead, so this doesn't rank gases by how readily they react.", "rates": [{"celsius": 100, "log10_per_second": {"r²SCAN+rVV10": -16.4, "HSE06-D3(BJ)": -17.4, "rev-vdW-DF2": -15.4, "RPBE": null, "ωB97M-V": -18.6}, "spread_in_decades": 3.2}, {"celsius": 200, "log10_per_second": {"r²SCAN+rVV10": -10.6, "HSE06-D3(BJ)": -11.3, "rev-vdW-DF2": -9.8, "RPBE": null, "ωB97M-V": -12.3}, "spread_in_decades": 2.5}, {"celsius": 300, "log10_per_second": {"r²SCAN+rVV10": -6.8, "HSE06-D3(BJ)": -7.4, "rev-vdW-DF2": null, "RPBE": null, "ωB97M-V": -8.2}}, {"celsius": 400, "log10_per_second": {"r²SCAN+rVV10": null, "HSE06-D3(BJ)": -4.6, "rev-vdW-DF2": null, "RPBE": null, "ωB97M-V": null}}]}]}, "notes": ["A separate search over sites and conformers found no product of this equation alone that lies more than 0.05 eV below this path's."], "states": {"about": "All of these are r²SCAN+rVV10's, unless a key names another method. An atom's number is its place in the cell, and a bonded neighbour is any atom within about 1.3 times the sum of the covalent radii, which at a saddle can be a mere contact. Energies count from the surface before the step, with any arriving gas far away. An imaginary wavenumber is from DFT's curvature along a direction that the optimiser's model gave, so its size is a lower limit. Stiff vibrations are the harmonic ones above 1300 cm⁻¹, of the atoms around the reacting bonds alone. A slab's gap and edges are those of the whole thin slab at its k-points, surface states and underside included, so they aren't the material's own. Those points omit Γ, so they can overstate even the slab's gap, and serve only to compare states. Where a molecule has no bound empty level, its LUMO is a state of its box. The dipole is the whole cell's, and is positive where its positive end is on top.", "in_order": [{"state": "the surface before the step", "is": "a minimum", "lengths_Å": {"S67–H74": 1.36}, "stiff_vibrations_per_cm": [2268, 2449], "bonded_neighbours_Å": {"S56": "Zn51 2.29, Zn49 2.29, Zn39 2.30", "S67": "H74 1.36, H68 1.38, Zn52 2.44", "H74": "S67 1.36"}, "bader_charges_e": {"S56": -0.97, "S67": -0.14, "H74": 0.09}, "gap_eV": {"r²SCAN+rVV10": 3.68, "HSE06-D3(BJ)": 4.38}, "band_edges_from_the_vacuum_eV": {"r²SCAN+rVV10": {"highest_filled": -5.77, "lowest_empty": -2.09}, "HSE06-D3(BJ)": {"highest_filled": -6.24, "lowest_empty": -1.86}}, "dipole_e_Å": 0.5}, {"state": "the arriving gas", "is": "a molecule of InC₃H₉", "lengths_Å": {"In79–C80": 2.17}, "stiff_vibrations_per_cm": [1450, 1453, 3032, 3106, 3128], "bonded_neighbours_Å": {"In79": "C80 2.17, C84 2.17, C88 2.17", "C80": "H83 1.09, H82 1.09, H81 1.09, In79 2.17"}, "bader_charges_e": {"In79": 1.23, "C80": -0.38}, "homo_lumo_gap_eV": {"r²SCAN+rVV10": 4.75, "HSE06-D3(BJ)": 5.39}}, {"state": "the path's start", "is": "a minimum", "energy_eV": -0.9, "lengths_Å": {"H74–C80": 2.44, "In79–S67": 4.31, "S67–H74": 1.35, "In79–C80": 2.21, "In79–S56": 5.9}, "stiff_vibrations_per_cm": [1454, 1458, 2156, 2573, 3023, 3101, 3109], "bonded_neighbours_Å": {"S56": "Zn39 2.29, Zn51 2.30, Zn49 2.30", "S67": "H74 1.35, H68 1.38, Zn52 2.43", "H74": "S67 1.35", "In79": "C88 2.17, C84 2.19, C80 2.21, S63 2.75", "C80": "H83 1.09, H82 1.09, H81 1.09, In79 2.21"}, "bader_charges_e": {"S56": -0.97, "S67": -0.14, "H74": 0.07, "In79": 1.25, "C80": -0.38, "sum over the atoms from the gas": -0.08}, "gap_eV": {"r²SCAN+rVV10": 3.42, "HSE06-D3(BJ)": 4.16}, "dipole_e_Å": 0.22, "other_bonds_since_the_reactants": "S63–In79 formed"}, {"state": "the saddle", "is": "a saddle", "energy_eV": -0.65, "lengths_Å": {"H74–C80": 1.62, "In79–S67": 3.67, "S67–H74": 1.54, "In79–C80": 2.33, "In79–S56": 5.18}, "angles_deg": {"S67–H74–C80": 156, "In79–C80–H74": 72, "H74–S67–In79": 27, "C80–In79–S67": 57}, "imaginary_wavenumber_per_cm": 645, "stiff_vibrations_per_cm": [1441, 1479, 2497, 2993, 3059, 3123], "bonded_neighbours_Å": {"S56": "Zn49 2.29, Zn51 2.29, Zn39 2.29", "S67": "H68 1.36, H74 1.54, Zn52 2.35", "H74": "S67 1.54", "In79": "C84 2.16, C88 2.16, C80 2.33, S63 2.64", "C80": "H83 1.09, H82 1.09, H81 1.10, In79 2.33"}, "bader_charges_e": {"S56": -0.97, "S67": -0.37, "H74": 0.25, "In79": 1.28, "C80": -0.42}, "gap_eV": {"r²SCAN+rVV10": 3.69, "HSE06-D3(BJ)": 4.39}, "dipole_e_Å": 0.52, "other_bonds_since_the_reactants": "S63–In79 formed"}, {"state": "the path's end", "is": "a minimum", "energy_eV": -2.86, "lengths_Å": {"H74–C80": 1.09, "In79–S67": 2.62, "S67–H74": 3.32, "In79–C80": 4.51, "In79–S56": 4.57}, "bonded_neighbours_Å": {"S56": "Zn49 2.28, Zn39 2.29, Zn51 2.29", "S67": "H68 1.35, Zn52 2.33, In79 2.62", "H74": "C80 1.09", "In79": "C84 2.15, C88 2.15, S67 2.62, S63 2.63", "C80": "H83 1.09, H81 1.09, H82 1.09, H74 1.09"}, "bader_charges_e": {"S56": -0.97, "S67": -0.55, "H74": 0.01, "In79": 1.26, "C80": -0.01}, "gap_eV": {"r²SCAN+rVV10": 3.68, "HSE06-D3(BJ)": 4.39}, "dipole_e_Å": 0.62, "other_bonds_since_the_reactants": "S63–In79 formed"}, {"state": "the surface after the step", "is": "a minimum", "lengths_Å": {"In79–S67": 2.62, "In79–S56": 4.58}, "stiff_vibrations_per_cm": [2565], "bonded_neighbours_Å": {"S56": "Zn49 2.28, Zn39 2.29, Zn51 2.29", "S67": "H68 1.35, Zn52 2.33, In79 2.62", "In79": "C84 2.15, C88 2.15, S63 2.62, S67 2.62"}, "bader_charges_e": {"S56": -0.97, "S67": -0.55, "In79": 1.26}, "gap_eV": {"r²SCAN+rVV10": 3.68, "HSE06-D3(BJ)": 4.39}, "band_edges_from_the_vacuum_eV": {"r²SCAN+rVV10": {"highest_filled": -5.61, "lowest_empty": -1.92}, "HSE06-D3(BJ)": {"highest_filled": -6.07, "lowest_empty": -1.69}}, "dipole_e_Å": 0.62, "other_bonds_since_the_reactants": "S63–In79 formed"}, {"state": "the leaving gas", "is": "a molecule of CH₄", "lengths_Å": {"H74–C80": 1.09}, "bonded_neighbours_Å": {"H74": "C80 1.09", "C80": "H81 1.09, H83 1.09, H82 1.09, H74 1.09"}, "bader_charges_e": {"H74": 0.0, "C80": 0.02}, "homo_lumo_gap_eV": {"r²SCAN+rVV10": 9.74, "HSE06-D3(BJ)": 10.18}}]}, "structures": {"about": "Positions in Å of the reacting groups and the atoms that hold them, with the vacuum along +z. The slab is periodic in its plane, so two bonded atoms may be printed a cell apart. The minima and saddles are r²SCAN+rVV10's.", "the path's start": "Zn39 5.69 8.10 11.86; Zn49 4.01 10.83 13.84; Zn51 7.65 10.55 13.69; Zn52 7.70 5.34 13.67; S56 5.73 9.30 13.82; S63 3.51 6.74 15.63; S67 7.52 6.78 15.62; H68 6.79 7.79 15.01; H74 6.44 6.19 16.18; In79 4.17 5.37 17.93; C80 5.99 4.19 17.51; H81 5.83 3.20 17.94; H82 6.88 4.63 17.97; H83 6.20 4.04 16.45; C84 2.28 4.28 17.85; H85 2.02 4.06 16.81; H86 1.48 4.86 18.31; H87 2.35 3.32 18.37; C88 4.45 7.12 19.18; H89 4.96 6.86 20.11; H90 5.06 7.86 18.66; H91 3.50 7.59 19.43", "the saddle": "Zn39 5.70 8.10 11.89; Zn49 4.03 10.83 13.82; Zn51 7.65 10.54 13.70; Zn52 7.71 5.35 13.73; S56 5.73 9.30 13.84; S63 3.54 6.80 15.56; S67 7.60 6.59 15.73; H68 6.78 7.58 15.32; H74 6.64 5.77 16.61; In79 4.66 6.24 17.89; C80 6.14 4.49 17.45; H81 5.70 3.99 18.33; H82 7.22 4.41 17.60; H83 5.85 3.87 16.59; C84 2.97 5.18 18.72; H85 2.72 4.34 18.06; H86 2.10 5.84 18.79; H87 3.18 4.79 19.71; C88 5.63 8.12 18.34; H89 6.67 7.95 18.64; H90 5.63 8.75 17.45; H91 5.11 8.64 19.14", "the path's end": "Zn39 5.70 8.10 11.89; Zn49 4.02 10.82 13.81; Zn51 7.64 10.54 13.68; Zn52 7.73 5.36 13.75; S56 5.72 9.30 13.84; S63 3.64 6.75 15.64; S67 7.69 6.63 15.70; H68 7.23 7.78 15.16; H74 9.50 4.07 16.79; In79 5.63 6.31 17.29; C80 9.55 4.16 17.88; H81 9.23 5.16 18.18; H82 10.58 3.99 18.20; H83 8.91 3.42 18.33; C84 5.66 4.20 17.72; H85 6.53 3.76 17.22; H86 4.76 3.72 17.35; H87 5.75 4.01 18.79; C88 5.66 8.23 18.27; H89 6.58 8.37 18.82; H90 5.58 9.00 17.50; H91 4.81 8.33 18.96"}, "run_times": ["search for the step's paths with the learned potential PET-MAD and D3(BJ) (91 atoms): 2,690 s on 16 vCPUs (AMD EPYC).", "first guesses at the step's saddles with the learned potential PET-MAD and D3(BJ) (91 atoms): 245 s on 16 vCPUs (Intel Xeon).", "searches for saddles and their ends with a learned potential, and not DFT, 3 runs (91 atoms): 36 to 185 s each on one shared H100.", "turning groups about their bonds, with no energies: 3 s on 4 vCPUs (AMD EPYC).", "relaxations with a learned potential, and not DFT, 2 runs (86 to 91 atoms): 15 to 37 s each on one shared H100.", "checks of the proposed structures with the learned potential PET-MAD and D3(BJ), 2 runs (91 atoms): 36 to 99 s each on 8 vCPUs (AMD EPYC, Intel Xeon).", "r²SCAN+rVV10 relaxation in our DFT code, with the learned potential PET-MAD choosing the steps, 11 runs (78 to 91 atoms): 72 to 312 s each on 16 vCPUs (AMD EPYC, Intel Xeon).", "r²SCAN+rVV10 single point in our DFT code, with a search for lower electronic states, 14 runs (78 to 91 atoms): 79 to 172 s each on 16 vCPUs (AMD EPYC, AMD EPYC 9755, Intel Xeon, Intel Xeon 6975P-C).", "r²SCAN+rVV10 relaxation of a molecule in our DFT code, with the learned potential PET-MAD choosing the steps, 3 runs (5 to 13 atoms): 16 to 42 s each on 8 vCPUs (AMD EPYC, Intel Xeon).", "r²SCAN+rVV10 single point of a molecule in our DFT code, with a search for lower electronic states, 3 runs (5 to 13 atoms): 21 to 23 s each on 8 vCPUs (AMD EPYC, AMD EPYC 9755).", "r²SCAN+rVV10 search for saddles and their ends in our DFT code, with the learned potential PET-MAD choosing the steps (91 atoms): 1,839 s on 16 vCPUs (Intel Xeon).", "search for the lowest product with the learned potential PET-MAD and D3(BJ) (91 atoms): 257 s on 16 vCPUs (Intel Xeon).", "rev-vdW-DF2 single point of a molecule in our DFT code, with a search for lower electronic states, 2 runs (5 to 13 atoms): 16 to 30 s each on 8 vCPUs (AMD EPYC, AMD EPYC 9755).", "RPBE single point of a molecule in our DFT code, with a search for lower electronic states, 2 runs (5 to 13 atoms): 7 to 18 s each on 8 vCPUs (AMD EPYC, AMD EPYC 9755).", "HSE06-D3(BJ) single point of a molecule in our DFT code, with a search for lower electronic states, 2 runs (5 to 13 atoms): 12 to 39 s each on 8 vCPUs (AMD EPYC, AMD EPYC 9755).", "ωB97M-V single point of a molecule in our DFT code, with a search for lower electronic states, 2 runs (5 to 13 atoms): 46 to 93 s each on 8 vCPUs (AMD EPYC, AMD EPYC 9755).", "rev-vdW-DF2 single point in our DFT code, with a search for lower electronic states (78 atoms): 46 s on 16 vCPUs (AMD EPYC).", "RPBE single point in our DFT code, with a search for lower electronic states (78 atoms): 64 s on 16 vCPUs (AMD EPYC).", "HSE06-D3(BJ) single point in our DFT code, with a search for lower electronic states (78 atoms): 22 s on one H200.", "ωB97M-V single point in our DFT code, with a search for lower electronic states (78 atoms): 51 s on one H200.", "rev-vdW-DF2 single points on 4 structures in our DFT code, with a search for lower electronic states (91 atoms): 290 s on 16 vCPUs (AMD EPYC).", "RPBE single points on 4 structures in our DFT code, with a search for lower electronic states (91 atoms): 340 s on 16 vCPUs (AMD EPYC).", "HSE06-D3(BJ) single points on 4 structures in our DFT code, with a search for lower electronic states (91 atoms): 2,177 s on 16 vCPUs (AMD EPYC).", "ωB97M-V single points on 4 structures in our DFT code, with a search for lower electronic states (91 atoms): 238 s on one H100.", "r²SCAN+rVV10 force constants by finite differences in our DFT code, 5 runs (78 to 91 atoms): 896 to 2,421 s each on 16 vCPUs (AMD EPYC, Intel Xeon).", "r²SCAN+rVV10 force constants by finite differences in our DFT code, 2 runs (5 to 13 atoms): 89 to 259 s each on 8 vCPUs (AMD EPYC 9755, Intel Xeon)."]}